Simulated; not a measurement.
{"material": "amorphous Si₇₆Te₂₄ oxide", "family": "optical oxide films and glasses", "design": {"base": "Si", "second": "Te", "second_percent": 24, "third": null, "third_percent": 0, "fourth": null, "fourth_percent": 0}, "nominal_atomic_percent": {"O": 66.67, "Si": 25.33, "Te": 8.0}, "method": "One cell of this glass, which learned potentials quenched from the melt and DFT then relaxed. One cell's values scatter about the glass's. Springs kept the hot anions from pairing. So fast a quench leaves more disorder than a real glass has, and the composition may really crystallise or unmix. VASP then calculated the cells in r²SCAN+rVV10 at one k-point, without spin. A cell counts as relaxed if no force is over 0.15 eV/Å. A learned potential proposes how the ions follow a strain or a field, and directions in which it slides are pinned. That can leave one cell's modulus a fifth too high. The moduli are Voigt's averages, an upper bound. Neighbours are counted within 1.32 times the cation's usual distance to its three nearest anions, and their means are over the cations. The mean bond length averages each kind of bond's median. The formation energy is from the elements' crystals and molecules, whose runs had their own cutoff and k-meshes, with no correction. The electrons' responses are plain r²SCAN's. The spectrum is of independent electrons on a finer mesh, with the empty bands raised by HSE06's shift. Tauc's line is fitted where α is 30,000 to 200,000 per cm, and no gap is given where it ends well below the cells' lowest transitions. The index is at 633 nm, from ε∞ in a finite field, with that spectrum's dispersion.", "check_against_measurements": {"summary": "Against measurements on dense films and bulk glasses of oxides and oxynitrides, this method's mean error, and its root-mean-square error in a change, were: density 1% low and 5% (45 cases); Young's modulus 18% low and 21% (29 cases); index 1% high and 3% (34 cases); dielectric constant κ 3% low and 37% (76 cases); Tauc gap 13% low and 23% (31 cases, and 1 with no value). Over amorphous materials of all sorts, they were 1% high and 2% for 50 bond lengths, and 1% high and 13% for 53 coordination numbers. No formation energy or thermal conductivity was compared.", "properties": {"density": {"bar": "met", "least_change_taken_as_resolved": "12%"}, "Young's modulus": {"bar": "missed, with an error in a change of 21% (23% among films), against a bar of 11% and 64% for predicting no change", "least_change_taken_as_resolved": "26%"}, "refractive index": {"bar": "missed, with an error in a change of 4.1% among films, against a bar of 3.5% and 19% for predicting no change", "least_change_taken_as_resolved": "7%"}, "dielectric constant κ": {"bar": "missed, with an error in a change of 37% (45% among films), against a bar of 15% and 90% for predicting no change", "least_change_taken_as_resolved": "57%"}, "Tauc gap": {"bar": "missed, with an error in a change of 23%, against a bar of 9% and 39% for predicting no change", "least_change_taken_as_resolved": "26%"}, "mean bond length": {"bar": "missed, with an error in a change of 2.7% among films, against a bar of 2% and 22% for predicting no change", "least_change_taken_as_resolved": "4%"}, "mean coordination number": {"bar": "missed, with an error in a change of 13% (15% among films), against a bar of 10% and 69% for predicting no change", "least_change_taken_as_resolved": "17%"}}}, "atoms_in_the_cell": {"O": 66, "Si": 25, "Te": 8}, "density_g_per_cm3": 2.963, "youngs_modulus_gpa": 45.806, "mean_coordination": 3.97, "mean_bond_length_angstrom": 1.7, "formation_energy_ev_per_atom": -2.505, "static_dielectric_constant": 5.33, "refractive_index": 1.596, "tauc_gap_ev": 4.489, "bulk_modulus_gpa": 22.11, "shear_modulus_gpa": 19.835, "electronic_dielectric_constant": 2.488, "hse06_gap_between_levels_at_gamma_ev": 4.718, "failures": [], "structure_from_the_learned_potential": {"cubic_cell_side_angstrom": 11.537, "positions_angstrom": {"O": [[9.785, 10.034, 2.859], [3.795, 1.332, 8.825], [7.111, 8.756, 9.698], [0.495, 10.941, 1.901], [6.665, 6.199, 4.051], [11.439, 9.776, 5.796], [1.46, 5.089, 3.034], [5.184, 8.524, 1.796], [4.219, 5.05, 3.518], [0.317, 8.762, 8.093], [5.377, 4.951, 5.859], [4.626, 1.882, 4.77], [8.708, 7.931, 3.972], [2.194, 8.496, 5.617], [6.003, 11.008, 1.144], [1.479, 5.187, 6.431], [8.636, 10.402, 5.087], [0.004, 10.424, 10.962], [9.427, 9.677, 7.489], [11.093, 1.5, 5.583], [4.569, 2.218, 1.575], [7.084, 9.799, 3.162], [2.762, 2.996, 10.82], [11.288, 11.488, 7.76], [3.429, 9.32, 3.467], [9.499, 8.887, 10.571], [3.014, 7.02, 2.315], [6.881, 10.351, 6.983], [4.144, 5.011, 8.136], [2.791, 9.142, 0.838], [3.432, 4.861, 1.069], [6.822, 4.788, 8.072], [9.583, 4.627, 9.157], [1.005, 1.283, 0.061], [10.413, 2.509, 7.915], [7.552, 8.895, 0.76], [10.08, 0.714, 0.751], [7.19, 4.652, 10.902], [0.271, 7.723, 10.432], [11.055, 8.541, 1.207], [1.995, 0.848, 4.644], [11.378, 7.18, 5.255], [4.652, 8.696, 10.558], [4.693, 9.606, 5.726], [5.339, 8.359, 7.91], [1.949, 6.639, 8.671], [2.312, 9.096, 9.672], [6.93, 7.995, 5.885], [9.33, 2.289, 10.38], [4.356, 7.209, 4.913], [7.797, 11.037, 10.79], [8.898, 0.648, 6.924], [0.249, 3.23, 9.932], [0.645, 8.873, 3.505], [8.774, 6.087, 5.816], [11.44, 2.564, 3.111], [5.48, 2.746, 7.279], [10.75, 4.467, 4.759], [7.655, 1.64, 0.78], [5.312, 10.689, 9.049], [2.733, 2.858, 6.841], [2.503, 2.788, 3.127], [9.689, 3.337, 1.274], [0.8, 3.89, 0.808], [5.652, 1.144, 10.693], [3.494, 11.119, 10.837]], "Si": [[7.788, 6.999, 4.926], [10.251, 3.146, 9.386], [5.436, 4.377, 7.34], [3.646, 8.65, 4.931], [6.423, 9.542, 1.723], [3.272, 9.516, 10.883], [3.589, 8.48, 2.086], [6.786, 0.466, 0.114], [5.149, 5.846, 4.555], [5.965, 9.067, 6.58], [10.451, 1.168, 7.014], [1.255, 7.986, 9.168], [5.587, 9.112, 9.31], [0.014, 0.11, 0.518], [11.036, 9.93, 7.354], [4.521, 0.338, 9.825], [0.668, 8.559, 5.078], [11.272, 9.601, 2.416], [2.958, 5.41, 2.543], [1.186, 2.835, 11.205], [9.203, 2.053, 0.464], [8.026, 9.43, 10.844], [8.428, 10.662, 6.645], [10.992, 8.895, 11.178], [8.564, 9.532, 3.76]], "Te": [[4.06, 1.542, 6.815], [4.398, 3.465, 0.232], [2.215, 4.726, 8.056], [11.203, 4.294, 2.298], [3.534, 1.254, 3.354], [7.876, 5.544, 9.508], [1.025, 2.566, 4.733], [10.7, 5.647, 6.145]]}}, "structure_relaxed_by_dft": {"cubic_cell_side_angstrom": 11.591, "positions_angstrom": {"O": [[9.845, 10.041, 2.872], [3.833, 1.37, 8.899], [7.168, 8.84, 9.708], [0.5, 10.984, 1.913], [6.696, 6.199, 4.094], [11.528, 9.825, 5.817], [1.458, 5.13, 3.033], [5.213, 8.566, 1.806], [4.238, 5.085, 3.505], [0.354, 8.824, 8.128], [5.338, 4.97, 5.878], [4.591, 1.922, 4.832], [8.735, 7.937, 3.977], [2.219, 8.526, 5.623], [6.044, 11.049, 1.145], [1.479, 5.231, 6.48], [8.686, 10.391, 5.105], [0.026, 10.482, 11.016], [9.506, 9.71, 7.507], [11.167, 1.533, 5.622], [4.533, 2.247, 1.584], [7.145, 9.821, 3.148], [2.738, 3.023, 10.887], [11.366, 11.536, 7.777], [3.449, 9.355, 3.475], [9.554, 8.963, 10.632], [3.035, 7.058, 2.308], [6.942, 10.381, 7.001], [4.124, 5.063, 8.164], [2.834, 9.186, 0.83], [3.429, 4.89, 1.067], [6.811, 4.906, 8.078], [9.559, 4.586, 9.18], [0.982, 1.299, 0.072], [10.464, 2.474, 7.985], [7.567, 8.928, 0.725], [10.123, 0.681, 0.77], [7.153, 4.56, 10.875], [0.266, 7.781, 10.464], [11.132, 8.595, 1.197], [1.975, 0.88, 4.654], [11.425, 7.236, 5.323], [4.708, 8.769, 10.593], [4.734, 9.632, 5.735], [5.373, 8.426, 7.94], [1.941, 6.67, 8.714], [2.344, 9.12, 9.729], [6.964, 8.015, 5.911], [9.378, 2.267, 10.458], [4.383, 7.24, 4.903], [7.838, 11.098, 10.85], [8.975, 0.618, 6.921], [0.209, 3.269, 10.011], [0.646, 8.892, 3.518], [8.83, 6.127, 5.854], [11.525, 2.59, 3.15], [5.475, 2.8, 7.341], [10.802, 4.543, 4.766], [7.703, 1.631, 0.807], [5.351, 10.767, 9.082], [2.727, 2.881, 6.923], [2.521, 2.827, 3.188], [9.773, 3.312, 1.295], [0.799, 3.891, 0.846], [5.687, 1.144, 10.764], [3.523, 11.171, 10.871]], "Si": [[7.823, 7.014, 4.952], [10.273, 3.128, 9.443], [5.422, 4.433, 7.374], [3.676, 8.682, 4.94], [6.459, 9.576, 1.716], [3.311, 9.564, 10.927], [3.614, 8.52, 2.088], [6.826, 0.468, 0.125], [5.163, 5.862, 4.564], [6.01, 9.105, 6.598], [10.519, 1.162, 7.042], [1.27, 8.031, 9.212], [5.636, 9.188, 9.335], [0.016, 0.104, 0.532], [11.118, 9.975, 7.376], [4.56, 0.351, 9.88], [0.685, 8.594, 5.097], [11.339, 9.635, 2.427], [2.961, 5.445, 2.544], [1.16, 2.853, 11.27], [9.255, 2.032, 0.49], [8.07, 9.489, 10.881], [8.494, 10.685, 6.66], [11.055, 8.957, 11.223], [8.614, 9.542, 3.765]], "Te": [[4.065, 1.59, 6.902], [4.366, 3.482, 0.243], [2.204, 4.771, 8.104], [11.266, 4.301, 2.326], [3.539, 1.289, 3.408], [7.879, 5.521, 9.556], [1.037, 2.59, 4.77], [10.745, 5.689, 6.17]]}}, "run_times": ["melt and quench on the learned potential PET-MAD-S 1.6 (with VASP's single points, to correct its pressure), 6 runs (99 to 102 atoms): 4,293 to 6,871 s each on 4 vCPUs (AMD EPYC, Intel Xeon).", "r²SCAN+rVV10 relaxation in VASP, 6 runs (99 to 102 atoms): 397 to 938 s each on 16 vCPUs (AMD EPYC, Intel Xeon).", "r²SCAN response to a field in VASP, 4 runs (99 to 102 atoms): 843 to 2,574 s each on 16 vCPUs (AMD EPYC, Intel Xeon).", "r²SCAN+rVV10 force constants in VASP, 4 runs (99 to 102 atoms): 407 to 969 s each on 16 vCPUs (AMD EPYC, Intel Xeon).", "r²SCAN+rVV10 elastic constants in VASP, 6 runs (99 to 102 atoms): 849 to 1,845 s each on 16 vCPUs (AMD EPYC).", "HSE06 levels in VASP, 4 runs (99 to 102 atoms): 162 to 218 s each on 16 vCPUs (AMD EPYC, Intel Xeon).", "r²SCAN optical spectrum in VASP, 4 runs (99 to 102 atoms): 373 to 774 s each on 16 vCPUs (AMD EPYC, Intel Xeon).", "r²SCAN response to a field in VASP (again, by damped steps, as the Born charges had missed their sum rule), 2 runs (99 to 102 atoms): 2,615 to 2,759 s each on 16 vCPUs (AMD EPYC)."]}